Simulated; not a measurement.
{"formula": "K2FeCl2F2", "space_group": "C2/m", "property": "relaxed structure and formation energy", "method": {"name": "r²SCAN+U (U = 2.5 eV on Fe)", "program": "dft", "known_error": "On oxides and halides with a U in our tests, it missed measured formation enthalpies by 0.03 eV per atom and volumes by 1% on average. Its competing phases and elements may have used any of our builds. Put on one zero, their energies agreed within 0.13 meV per atom in nine of ten, but about one magnetic run in fifty ended in another state."}, "notes": ["A learned potential took the relaxation's first steps, and DFT finished it. No distortion of lower symmetry was looked for, except any that an order of spins or orbitals brings, so the crystal may be unstable against one.", "The hull is built from a list of measured and predicted phases of these elements, in the same method. Most of those were relaxed by a learned potential and then loosely by DFT, which in a few left the potential's cell as it was.", "The energies of the metals with a U, and of O₂, F₂ and Cl₂, each have a shift that is fitted to measured formation enthalpies.", "In our tests on fluorides of Cr and Co, the method favoured the metal's higher valence by about 0.2 eV per metal atom, which bears on the energy above the hull.", "The formation energy is relative to bcc K, Fe's fitted energy, Cl₂'s fitted energy and F₂'s fitted energy.", "Our list of phases has no other structure of this formula, so none was compared.", "In our tests on five chlorides and bromides, the gap in r²SCAN with a U was up to 1.5 eV too narrow. We have tested no fluoride, whose gap may be several eV too narrow.", "r²SCAN+U can choose the wrong magnetic order, or give one to a crystal that really has none."], "caution": "Some of these results are doubtful; see the notes after them.", "structure": {"cell": {"a": 12.4, "b": 3.874, "c": 7.106, "beta": 120.91}, "sites": [["K", "4i", 0.18, 0, 0.7128], ["Fe", "2a", 0, 0, 0], ["Cl", "4i", 0.4507, 0, 0.7152], ["F", "4i", 0.1722, 0, 0.0742]], "relaxed_in": "r²SCAN+U (U = 2.5 eV on Fe)", "before_relaxation": {"source": "a calculated one from the Alexandria database", "space_group": "C2/m", "cell": {"a": 12.805, "b": 3.919, "c": 7.177, "beta": 121.15}, "sites": [["K", "4i", 0.1825, 0, 0.7145], ["Fe", "2a", 0, 0, 0], ["Cl", "4i", 0.4512, 0, 0.7159], ["F", "4i", 0.1704, 0, 0.0746]]}}, "values": {"formation_energy_eV_per_atom": -2.36, "energy_above_hull_meV_per_atom": 0, "band_gap_eV": 3.77, "gap_is_direct": false, "least_direct_gap_eV": 3.95, "density_g_per_cm3": 2.75, "volume_Å3_per_atom": 20.92, "magnetic_order": "ferromagnetic", "kind_of_order_is_decided_in_this_method": false, "net_moment_μB_per_formula_unit": 4.0, "dimensions_of_bonding": 3, "is_polar": false, "nearest_neighbours_Å": {"Fe–F": 1.92, "K–F": 2.56, "Fe–Cl": 2.64}, "neighbours": {"K": "3 F (2 at 2.56 and 1 at 2.62 Å) and 5 Cl (2 at 3.25, 1 at 3.35 and 2 at 3.45 Å)", "Fe": "2 F at 1.92 Å (180° apart) and 4 Cl at 2.64 Å [FeF₂Cl₄ octahedron, angles 85 to 95°]", "Cl": "2 Fe at 2.64 Å (95° apart) and 5 K (2 at 3.25, 1 at 3.35 and 2 at 3.45 Å)", "F": "1 Fe at 1.92 Å and 3 K (2 at 2.56 and 1 at 2.62 Å)"}, "shortest_distances_of_other_pairs_Å": {"K–Fe": 3.72, "K–K": 3.87, "Fe–Fe": 3.87}, "lowest_mixture_of_other_formulas": [{"formula": "KCl", "space_group": "Fm-3m", "share_of_atoms": 0.571, "formation_energy_eV_per_atom": -2.226, "structure_is_from": "the Materials Project"}, {"formula": "FeF2", "space_group": "P4_2/mnm", "share_of_atoms": 0.429, "formation_energy_eV_per_atom": -2.537, "structure_is_from": "the Materials Project"}], "energy_above_that_mixture_meV_per_atom": 0}, "notes_on_the_results": {"notes": ["Another state ties with parallel spins, which are shown by convention.", "Through its 4 Cl and 2 F, Fe shares edges with 2 Fe. That count leaves out K.", "The magnetic order is undecided, since the lowest states are too close to rank with confidence.", "The gap depends on the order: in r²SCAN+U and on the same k-points, another state, with opposed spins and no net moment, has a gap that is 0.09 eV wider.", "Occupations of the d shells' natural orbitals, out of 1 for each spin, with U = 2.5 eV on Fe: Fe, majority 1.00 × 4, 0.98 and minority 0.99, 0.13, 0.06, 0.04 × 2.", "The electrons with a U may settle in several states, and this is the lowest that a search found in this cell.", "The band gap is indirect, from the zone-boundary point k = (0.5, 0.5, −0.5) to Γ. Both edges of the gap belong to the minority spin. The least direct gap within one spin lies at the zone-boundary point k = (0.5, 0.5, 0). Here k is in the reciprocal axes of the conventional cell."]}, "run_times": {"relaxation_and_ground_state": ["The learned potential PET-OMat, first guess at the structure, which DFT may not use (7 atoms): 8 s on 4 vCPUs (Intel Xeon).", "r²SCAN+U single point, 20 runs: from 5 s (7 atoms, 45 k-points, light settings) to 59 s (28 atoms, 12 k-points, spin-polarised, light settings) on 4 vCPUs (Intel Xeon), summing to 5.3 min.", "r²SCAN+U single point, 5 runs (spin-polarised): from 10 s (28 atoms, 15 k-points, light settings) to 22 s (28 atoms, 24 k-points, light settings) on 16 vCPUs (Intel Xeon), summing to 79 s.", "r²SCAN+U search for the lowest filling of the orbitals, 2 runs (7 atoms, 24 k-points, spin-polarised, light settings): 10 to 23 s each on 4 vCPUs (Intel Xeon).", "r²SCAN+U relaxation (7 atoms, 72 k-points, spin-polarised, 5 steps): 14 s on 16 vCPUs (Intel Xeon).", "r²SCAN+U single point with band energies, 2 runs (7 atoms, 300 k-points, spin-polarised): 11 s (bands at 113 k-points) and 18 s (bands at 43 k-points) on 16 vCPUs (Intel Xeon).", "Together these used 56 vCPU-minutes."]}}